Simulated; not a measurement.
{"series": "the step X• + HF → X–F + H (X is the site's own atom), at the dangling bonds in a stack of SiO₂ on relaxed Si₀.₂₅Ge₀.₇₅(001)", "what_changes": "the site", "about": "These values are gathered from the members' own records, and the series may have further members that aren't given here. A pair of members is compared in the methods that have both. The methods disagree on it if two put it in opposite orders, each by more than any stated margin, and it's otherwise too close to tell if one is within that margin. Signs are counted likewise. A percentage is null where the mean size is within the margin. Agreement between methods doesn't show that they're right.", "quantities": [{"quantity": "the barrier from the start, in eV", "methods_and_checks": ["Plane-wave PAW DFT, with waves that fade out about a cutoff of 510 eV and end at 561, the one k-point (¼, ¼, ¼) and 0.01 eV of Gaussian smearing. A learned potential proposed each route, and r²SCAN and HSE06 each relaxed its ends and its elastic band, unless a member's note says otherwise. The other hybrids are single points on HSE06's path, and the other functionals on r²SCAN's. Each member has its own lowest route, so the partner atoms can differ, as well as what the series changes. A route has a start and an end. Each is this route's own local minimum, with the reactants or the products side by side, and their lowest form can lie well under it. A site alone was relaxed once from the clean stack's structure, with no search for lower forms. Against 10 measured activation energies of H₂'s reaction with dangling bonds and of the H's loss, with zero-point terms, HSE06 was 0.35 eV off on average (16% of their size). That missed our marks, but beat predicting no change between like cases. The others' mean misses were: HISS 0.36 eV (17%), r²SCAN 0.39 eV (18%). At the Si and Ge of a channel, its barriers counted from H₂ in the gas were on average 0.33 eV too low (21%), and its energies to free an H atom 0.48 eV too high (18%). Some of the measured barriers count from H₂ dissolved in the oxide, which could move that first error by 0.1 eV (6%) either way. Those are all in Si, SiGe, SiC or SiO₂, and no other material's, passivant's or step's energy was checked. On SiO₂ on relaxed Si₀.₂₅Ge₀.₇₅(001): The alloy's order has two planes of pure Ge and two of half Ge in turn, which a trend with depth will follow."], "members": [{"member": "a dangling bond on Ge, backed by two Ge and one Si, at H109, 0.5 Å into the Si₀.₂₅Ge₀.₇₅ from interface 2, relaxed Si₀.₂₅Ge₀.₇₅(001) under SiO₂", "note": "In HSE06 and r²SCAN the H that is given off ends bonded to Si10, and not as a free atom.", "HSE06": 1.27, "HISS": 1.41, "LC-ωPBE": 1.42, "r²SCAN": 1.21, "r²SCAN+rVV10": 1.2, "RPBE": 1.12}, {"member": "a dangling bond on Ge, backed by two Ge and one Si, at H112, 0.5 Å into the Si₀.₂₅Ge₀.₇₅ from interface 2, relaxed Si₀.₂₅Ge₀.₇₅(001) under SiO₂"}, {"member": "a dangling bond on Ge, backed by two Si and one Ge, at H106, 0.9 Å into the Si₀.₂₅Ge₀.₇₅ from interface 1, relaxed Si₀.₂₅Ge₀.₇₅(001) under SiO₂", "note": "In HSE06 and r²SCAN the H that is given off ends bonded to Si90, and not as a free atom. In HSE06 and r²SCAN the program warned that an end may lie above its minimum, which would make the barrier from it too low. In r²SCAN another route's end, with the products placed otherwise, lies 0.40 eV under this one's, so the barrier from there is that much higher.", "HSE06": 1.33, "HISS": 1.52, "LC-ωPBE": 1.62, "r²SCAN": 1.19, "r²SCAN+rVV10": 1.17, "RPBE": 1.13}, {"member": "a dangling bond on Ge, backed by two Si and one Ge, at H107, 1.4 Å into the Si₀.₂₅Ge₀.₇₅ from interface 1, relaxed Si₀.₂₅Ge₀.₇₅(001) under SiO₂", "note": "In HSE06 and r²SCAN the H that is given off ends bonded to Si92, and not as a free atom.", "HSE06": 1.72, "HISS": 1.91, "r²SCAN": 1.63, "r²SCAN+rVV10": 1.63, "RPBE": 1.48}]}, {"quantity": "the reverse barrier, in eV", "methods_and_checks": ["Plane-wave PAW DFT, with waves that fade out about a cutoff of 510 eV and end at 561, the one k-point (¼, ¼, ¼) and 0.01 eV of Gaussian smearing. A learned potential proposed each route, and r²SCAN and HSE06 each relaxed its ends and its elastic band, unless a member's note says otherwise. The other hybrids are single points on HSE06's path, and the other functionals on r²SCAN's. Each member has its own lowest route, so the partner atoms can differ, as well as what the series changes. A route has a start and an end. Each is this route's own local minimum, with the reactants or the products side by side, and their lowest form can lie well under it. A site alone was relaxed once from the clean stack's structure, with no search for lower forms. Against 10 measured activation energies of H₂'s reaction with dangling bonds and of the H's loss, with zero-point terms, HSE06 was 0.35 eV off on average (16% of their size). That missed our marks, but beat predicting no change between like cases. The others' mean misses were: HISS 0.36 eV (17%), r²SCAN 0.39 eV (18%). At the Si and Ge of a channel, its barriers counted from H₂ in the gas were on average 0.33 eV too low (21%), and its energies to free an H atom 0.48 eV too high (18%). Some of the measured barriers count from H₂ dissolved in the oxide, which could move that first error by 0.1 eV (6%) either way. Those are all in Si, SiGe, SiC or SiO₂, and no other material's, passivant's or step's energy was checked. On SiO₂ on relaxed Si₀.₂₅Ge₀.₇₅(001): The alloy's order has two planes of pure Ge and two of half Ge in turn, which a trend with depth will follow."], "members": [{"member": "a dangling bond on Ge, backed by two Ge and one Si, at H109, 0.5 Å into the Si₀.₂₅Ge₀.₇₅ from interface 2, relaxed Si₀.₂₅Ge₀.₇₅(001) under SiO₂", "note": "In HSE06 and r²SCAN the H that is given off ends bonded to Si10, and not as a free atom.", "HSE06": 1.37, "HISS": 1.59, "LC-ωPBE": 1.72, "r²SCAN": 1.39, "r²SCAN+rVV10": 1.36, "RPBE": 1.2}, {"member": "a dangling bond on Ge, backed by two Ge and one Si, at H112, 0.5 Å into the Si₀.₂₅Ge₀.₇₅ from interface 2, relaxed Si₀.₂₅Ge₀.₇₅(001) under SiO₂", "HSE06": 0.52, "HISS": 0.7, "LC-ωPBE": 0.84, "r²SCAN": 0.43, "r²SCAN+rVV10": 0.42, "RPBE": 0.29}, {"member": "a dangling bond on Ge, backed by two Si and one Ge, at H106, 0.9 Å into the Si₀.₂₅Ge₀.₇₅ from interface 1, relaxed Si₀.₂₅Ge₀.₇₅(001) under SiO₂", "note": "In HSE06 and r²SCAN the H that is given off ends bonded to Si90, and not as a free atom. In HSE06 and r²SCAN the program warned that an end may lie above its minimum, which would make the barrier from it too low. In r²SCAN another route's end, with the products placed otherwise, lies 0.40 eV under this one's, so the barrier from there is that much higher.", "HSE06": 0.93, "HISS": 1.06, "LC-ωPBE": 1.17, "r²SCAN": 0.95, "r²SCAN+rVV10": 0.93, "RPBE": 0.84}, {"member": "a dangling bond on Ge, backed by two Si and one Ge, at H107, 1.4 Å into the Si₀.₂₅Ge₀.₇₅ from interface 1, relaxed Si₀.₂₅Ge₀.₇₅(001) under SiO₂", "note": "In HSE06 and r²SCAN the H that is given off ends bonded to Si92, and not as a free atom.", "HSE06": 1.28, "HISS": 1.48, "r²SCAN": 1.32, "r²SCAN+rVV10": 1.31}], "agreement": {"margin": 0.05, "all methods": {"on_each_member's_sign": {"agree": 4, "disagree": 0}, "on_each_pair's_order": {"agree": 5, "disagree": 0, "too_close_to_tell": 1}}, "HISS against HSE06": {"on_each_member's_sign": {"agree": 4, "disagree": 0}, "on_each_pair's_order": {"agree": 6, "disagree": 0}, "mean_difference": 0.182, "mean_absolute_difference_as_percent_of_the_mean_size": 17.8, "mean_absolute_difference_in_changes_between_members_as_percent_of_their_mean_size": 10.0}, "r²SCAN against HSE06": {"on_each_member's_sign": {"agree": 4, "disagree": 0}, "on_each_pair's_order": {"agree": 6, "disagree": 0}, "mean_difference": -0.0025, "mean_absolute_difference_as_percent_of_the_mean_size": 4.1, "mean_absolute_difference_in_changes_between_members_as_percent_of_their_mean_size": 13.4}, "r²SCAN+rVV10 against HSE06": {"on_each_member's_sign": {"agree": 4, "disagree": 0}, "on_each_pair's_order": {"agree": 5, "disagree": 0, "too_close_to_tell": 1}, "mean_difference": -0.02, "mean_absolute_difference_as_percent_of_the_mean_size": 3.4, "mean_absolute_difference_in_changes_between_members_as_percent_of_their_mean_size": 13.8}, "LC-ωPBE against HSE06": {"on_each_member's_sign": {"agree": 3, "disagree": 0}, "on_each_pair's_order": {"agree": 3, "disagree": 0}, "mean_difference": 0.303, "mean_absolute_difference_as_percent_of_the_mean_size": 32.3, "mean_absolute_difference_in_changes_between_members_as_percent_of_their_mean_size": 12.9}, "RPBE against HSE06": {"on_each_member's_sign": {"agree": 3, "disagree": 0}, "on_each_pair's_order": {"agree": 3, "disagree": 0}, "mean_difference": -0.163, "mean_absolute_difference_as_percent_of_the_mean_size": 17.4, "mean_absolute_difference_in_changes_between_members_as_percent_of_their_mean_size": 16.5}}}, {"quantity": "the reaction energy, in eV", "methods_and_checks": ["Plane-wave PAW DFT, with waves that fade out about a cutoff of 510 eV and end at 561, the one k-point (¼, ¼, ¼) and 0.01 eV of Gaussian smearing. A learned potential proposed each route, and r²SCAN and HSE06 each relaxed its ends and its elastic band, unless a member's note says otherwise. The other hybrids are single points on HSE06's path, and the other functionals on r²SCAN's. Each member has its own lowest route, so the partner atoms can differ, as well as what the series changes. A route has a start and an end. Each is this route's own local minimum, with the reactants or the products side by side, and their lowest form can lie well under it. A site alone was relaxed once from the clean stack's structure, with no search for lower forms. Against 10 measured activation energies of H₂'s reaction with dangling bonds and of the H's loss, with zero-point terms, HSE06 was 0.35 eV off on average (16% of their size). That missed our marks, but beat predicting no change between like cases. The others' mean misses were: HISS 0.36 eV (17%), r²SCAN 0.39 eV (18%). At the Si and Ge of a channel, its barriers counted from H₂ in the gas were on average 0.33 eV too low (21%), and its energies to free an H atom 0.48 eV too high (18%). Some of the measured barriers count from H₂ dissolved in the oxide, which could move that first error by 0.1 eV (6%) either way. Those are all in Si, SiGe, SiC or SiO₂, and no other material's, passivant's or step's energy was checked. On SiO₂ on relaxed Si₀.₂₅Ge₀.₇₅(001): The alloy's order has two planes of pure Ge and two of half Ge in turn, which a trend with depth will follow."], "members": [{"member": "a dangling bond on Ge, backed by two Ge and one Si, at H109, 0.5 Å into the Si₀.₂₅Ge₀.₇₅ from interface 2, relaxed Si₀.₂₅Ge₀.₇₅(001) under SiO₂", "note": "In HSE06 and r²SCAN the H that is given off ends bonded to Si10, and not as a free atom.", "HSE06": -0.1, "HISS": -0.18, "LC-ωPBE": -0.3, "r²SCAN": -0.18, "r²SCAN+rVV10": -0.16, "RPBE": -0.07}, {"member": "a dangling bond on Ge, backed by two Ge and one Si, at H112, 0.5 Å into the Si₀.₂₅Ge₀.₇₅ from interface 2, relaxed Si₀.₂₅Ge₀.₇₅(001) under SiO₂", "HSE06": 1.51, "HISS": 1.44, "LC-ωPBE": 1.31, "r²SCAN+rVV10": 1.42, "RPBE": 1.63}, {"member": "a dangling bond on Ge, backed by two Si and one Ge, at H106, 0.9 Å into the Si₀.₂₅Ge₀.₇₅ from interface 1, relaxed Si₀.₂₅Ge₀.₇₅(001) under SiO₂", "note": "In HSE06 and r²SCAN the H that is given off ends bonded to Si90, and not as a free atom. In HSE06 and r²SCAN the program warned that an end may lie above its minimum, which would make the barrier from it too low. In r²SCAN another route's end, with the products placed otherwise, lies 0.40 eV under this one's, so the barrier from there is that much higher.", "HSE06": 0.4, "HISS": 0.46, "LC-ωPBE": 0.45, "r²SCAN": 0.24, "r²SCAN+rVV10": 0.24, "RPBE": 0.3}, {"member": "a dangling bond on Ge, backed by two Si and one Ge, at H107, 1.4 Å into the Si₀.₂₅Ge₀.₇₅ from interface 1, relaxed Si₀.₂₅Ge₀.₇₅(001) under SiO₂", "note": "In HSE06 and r²SCAN the H that is given off ends bonded to Si92, and not as a free atom.", "HSE06": 0.44, "HISS": 0.43, "r²SCAN": 0.31, "r²SCAN+rVV10": 0.32}]}, {"quantity": "the top's height over the separated reactants, with the site neutral, any molecule in the gas and any carrier at the band edge of Si₀.₂₅Ge₀.₇₅, in eV", "methods_and_checks": ["Plane-wave PAW DFT, with waves that fade out about a cutoff of 510 eV and end at 561, the one k-point (¼, ¼, ¼) and 0.01 eV of Gaussian smearing. A learned potential proposed each route, and r²SCAN and HSE06 each relaxed its ends and its elastic band, unless a member's note says otherwise. The other hybrids are single points on HSE06's path, and the other functionals on r²SCAN's. Each member has its own lowest route, so the partner atoms can differ, as well as what the series changes. A route has a start and an end. Each is this route's own local minimum, with the reactants or the products side by side, and their lowest form can lie well under it. A site alone was relaxed once from the clean stack's structure, with no search for lower forms. Against 10 measured activation energies of H₂'s reaction with dangling bonds and of the H's loss, with zero-point terms, HSE06 was 0.35 eV off on average (16% of their size). That missed our marks, but beat predicting no change between like cases. The others' mean misses were: HISS 0.36 eV (17%), r²SCAN 0.39 eV (18%). At the Si and Ge of a channel, its barriers counted from H₂ in the gas were on average 0.33 eV too low (21%), and its energies to free an H atom 0.48 eV too high (18%). Some of the measured barriers count from H₂ dissolved in the oxide, which could move that first error by 0.1 eV (6%) either way. Those are all in Si, SiGe, SiC or SiO₂, and no other material's, passivant's or step's energy was checked. On SiO₂ on relaxed Si₀.₂₅Ge₀.₇₅(001): The alloy's order has two planes of pure Ge and two of half Ge in turn, which a trend with depth will follow."], "members": [{"member": "a dangling bond on Ge, backed by two Ge and one Si, at H109, 0.5 Å into the Si₀.₂₅Ge₀.₇₅ from interface 2, relaxed Si₀.₂₅Ge₀.₇₅(001) under SiO₂", "note": "In HSE06 and r²SCAN the H that is given off ends bonded to Si10, and not as a free atom.", "HSE06": 1.29, "HISS": 1.41, "r²SCAN": 1.06, "r²SCAN+rVV10": 0.89, "RPBE": 1.44}, {"member": "a dangling bond on Ge, backed by two Ge and one Si, at H112, 0.5 Å into the Si₀.₂₅Ge₀.₇₅ from interface 2, relaxed Si₀.₂₅Ge₀.₇₅(001) under SiO₂"}, {"member": "a dangling bond on Ge, backed by two Si and one Ge, at H106, 0.9 Å into the Si₀.₂₅Ge₀.₇₅ from interface 1, relaxed Si₀.₂₅Ge₀.₇₅(001) under SiO₂", "note": "In HSE06 and r²SCAN the H that is given off ends bonded to Si90, and not as a free atom. In HSE06 and r²SCAN the program warned that an end may lie above its minimum, which would make the barrier from it too low. In r²SCAN another route's end, with the products placed otherwise, lies 0.40 eV under this one's, so the barrier from there is that much higher.", "HSE06": 1.25, "HISS": 1.4, "LC-ωPBE": 1.54, "r²SCAN": 0.96, "r²SCAN+rVV10": 0.8, "RPBE": 1.29}, {"member": "a dangling bond on Ge, backed by two Si and one Ge, at H107, 1.4 Å into the Si₀.₂₅Ge₀.₇₅ from interface 1, relaxed Si₀.₂₅Ge₀.₇₅(001) under SiO₂", "note": "In HSE06 and r²SCAN the H that is given off ends bonded to Si92, and not as a free atom.", "HSE06": 1.61, "HISS": 1.74, "LC-ωPBE": 1.74, "r²SCAN": 1.34, "r²SCAN+rVV10": 1.19, "RPBE": 1.73}]}, {"quantity": "the reaction energy between the separated reactants and products, in eV", "methods_and_checks": ["Plane-wave PAW DFT, with waves that fade out about a cutoff of 510 eV and end at 561, the one k-point (¼, ¼, ¼) and 0.01 eV of Gaussian smearing. A learned potential proposed each route, and r²SCAN and HSE06 each relaxed its ends and its elastic band, unless a member's note says otherwise. The other hybrids are single points on HSE06's path, and the other functionals on r²SCAN's. Each member has its own lowest route, so the partner atoms can differ, as well as what the series changes. A route has a start and an end. Each is this route's own local minimum, with the reactants or the products side by side, and their lowest form can lie well under it. A site alone was relaxed once from the clean stack's structure, with no search for lower forms. Against 10 measured activation energies of H₂'s reaction with dangling bonds and of the H's loss, with zero-point terms, HSE06 was 0.35 eV off on average (16% of their size). That missed our marks, but beat predicting no change between like cases. The others' mean misses were: HISS 0.36 eV (17%), r²SCAN 0.39 eV (18%). At the Si and Ge of a channel, its barriers counted from H₂ in the gas were on average 0.33 eV too low (21%), and its energies to free an H atom 0.48 eV too high (18%). Some of the measured barriers count from H₂ dissolved in the oxide, which could move that first error by 0.1 eV (6%) either way. Those are all in Si, SiGe, SiC or SiO₂, and no other material's, passivant's or step's energy was checked. On SiO₂ on relaxed Si₀.₂₅Ge₀.₇₅(001): The alloy's order has two planes of pure Ge and two of half Ge in turn, which a trend with depth will follow."], "members": [{"member": "a dangling bond on Ge, backed by two Ge and one Si, at H109, 0.5 Å into the Si₀.₂₅Ge₀.₇₅ from interface 2, relaxed Si₀.₂₅Ge₀.₇₅(001) under SiO₂", "note": "In HSE06 and r²SCAN the H that is given off ends bonded to Si10, and not as a free atom.", "HSE06": 1.14, "HISS": 1.06, "LC-ωPBE": 0.96, "r²SCAN": 1.04, "r²SCAN+rVV10": 0.95, "RPBE": 1.35}, {"member": "a dangling bond on Ge, backed by two Ge and one Si, at H112, 0.5 Å into the Si₀.₂₅Ge₀.₇₅ from interface 2, relaxed Si₀.₂₅Ge₀.₇₅(001) under SiO₂", "HSE06": 1.3, "HISS": 1.22, "LC-ωPBE": 1.13, "r²SCAN": 1.22, "r²SCAN+rVV10": 1.15, "RPBE": 1.49}, {"member": "a dangling bond on Ge, backed by two Si and one Ge, at H106, 0.9 Å into the Si₀.₂₅Ge₀.₇₅ from interface 1, relaxed Si₀.₂₅Ge₀.₇₅(001) under SiO₂", "note": "In HSE06 and r²SCAN the H that is given off ends bonded to Si90, and not as a free atom. In HSE06 and r²SCAN the program warned that an end may lie above its minimum, which would make the barrier from it too low. In r²SCAN another route's end, with the products placed otherwise, lies 0.40 eV under this one's, so the barrier from there is that much higher.", "HSE06": 1.09, "HISS": 1.02, "LC-ωPBE": 0.91, "r²SCAN": 0.98, "r²SCAN+rVV10": 0.9, "RPBE": 1.27}, {"member": "a dangling bond on Ge, backed by two Si and one Ge, at H107, 1.4 Å into the Si₀.₂₅Ge₀.₇₅ from interface 1, relaxed Si₀.₂₅Ge₀.₇₅(001) under SiO₂", "note": "In HSE06 and r²SCAN the H that is given off ends bonded to Si92, and not as a free atom.", "HSE06": 1.39, "HISS": 1.29, "LC-ωPBE": 1.17, "r²SCAN": 1.25, "r²SCAN+rVV10": 1.17, "RPBE": 1.67}], "agreement": {"margin": 0.05, "all methods": {"on_each_member's_sign": {"agree": 4, "disagree": 0}, "on_each_pair's_order": {"agree": 4, "disagree": 0, "too_close_to_tell": 2}}, "HISS against HSE06": {"on_each_member's_sign": {"agree": 4, "disagree": 0}, "on_each_pair's_order": {"agree": 5, "disagree": 0, "too_close_to_tell": 1}, "mean_difference": -0.0825, "mean_absolute_difference_as_percent_of_the_mean_size": 6.7, "mean_absolute_difference_in_changes_between_members_as_percent_of_their_mean_size": 8.5}, "LC-ωPBE against HSE06": {"on_each_member's_sign": {"agree": 4, "disagree": 0}, "on_each_pair's_order": {"agree": 4, "disagree": 0, "too_close_to_tell": 2}, "mean_difference": -0.188, "mean_absolute_difference_as_percent_of_the_mean_size": 15.2, "mean_absolute_difference_in_changes_between_members_as_percent_of_their_mean_size": 14.2}, "r²SCAN against HSE06": {"on_each_member's_sign": {"agree": 4, "disagree": 0}, "on_each_pair's_order": {"agree": 4, "disagree": 0, "too_close_to_tell": 2}, "mean_difference": -0.107, "mean_absolute_difference_as_percent_of_the_mean_size": 8.7, "mean_absolute_difference_in_changes_between_members_as_percent_of_their_mean_size": 17.9}, "r²SCAN+rVV10 against HSE06": {"on_each_member's_sign": {"agree": 4, "disagree": 0}, "on_each_pair's_order": {"agree": 4, "disagree": 0, "too_close_to_tell": 2}, "mean_difference": -0.188, "mean_absolute_difference_as_percent_of_the_mean_size": 15.2, "mean_absolute_difference_in_changes_between_members_as_percent_of_their_mean_size": 19.8}, "RPBE against HSE06": {"on_each_member's_sign": {"agree": 4, "disagree": 0}, "on_each_pair's_order": {"agree": 5, "disagree": 0, "too_close_to_tell": 1}, "mean_difference": 0.215, "mean_absolute_difference_as_percent_of_the_mean_size": 17.5, "mean_absolute_difference_in_changes_between_members_as_percent_of_their_mean_size": 30.2}}}]}